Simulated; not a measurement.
{"formula": "Cs2SrU3S8", "space_group": "R3m", "property": "band gap", "method": {"name": "HSE06, without phonons or spin–orbit coupling", "program": "dft", "known_error": "We have no test on such magnets, and in our tests on four magnetic dioxides of actinides HSE06 missed the measured gap by 0.3 eV on average."}, "notes": ["The least direct gap is taken within one spin.", "HSE06's band edges were sought on its k-mesh, at points where the ground state's bands lie at or near their edges, and where its own levels pointed to a narrower gap. So a place that symmetry doesn't fix is usually taken from those bands, and is only rough.", "Spin–orbit coupling, which is left out, splits a partly filled f shell, and may change this gap markedly.", "Coordinates of k are in the reciprocal axes of the conventional cell.", "The remaining notes are on the crystal's structure and ground state.", "A partly filled 5f shell has several states in r²SCAN, and a calculation can end in one that is up to 0.1 eV per atom above the lowest, with another gap and another ranking of the magnetic orders.", "The ground state's moments on uranium are the spins alone, without the orbital moments that spin–orbit coupling brings. The real moments on uranium, and their order, may be quite different, or they may vanish.", "r²SCAN puts the filled 5f levels of uranium too high and the empty ones too low, so the real gap may be much wider than r²SCAN's.", "r²SCAN+rVV10 can choose the wrong magnetic order, or give one to a crystal that really has none."], "caution": "Some of these results are doubtful; see the notes after them.", "structure": {"cell": {"a": 8.232, "c": 25.338}, "sites": [["Cs", "3a", 0, 0, 0], ["Cs", "3a", 0, 0, 0.3476], ["Sr", "3a", 0, 0, 0.5092], ["U", "9b", 0.165, 0.835, 0.831], ["S", "3a", 0, 0, 0.2172], ["S", "3a", 0, 0, 0.7754], ["S", "9b", 0.1585, 0.8415, 0.1095], ["S", "9b", 0.1841, 0.8159, 0.5565]], "relaxed_in": "r²SCAN+rVV10", "starting_structure": "a calculated one from the Alexandria database"}, "values": {"band_gap_eV": 2.35, "gap_type": "indirect", "valence_top_at": "Γ", "conduction_bottom_at": "zone-boundary point k = (0, 0.5, 1)", "least_direct_gap_eV": 2.57, "least_direct_gap_at": "near k = (0.25, 0, 1)", "band_gap_with_spin_orbit_eV": null}, "ground_state": {"method": "r²SCAN+rVV10", "program": "dft", "energy_above_hull_meV_per_atom": 42, "band_gap_eV": 0.4, "band_gap_with_spin_orbit_eV": 0.35, "magnetic_order": "ferromagnetic", "kind_of_order_is_decided_in_this_method": false}, "notes_on_the_results": {"notes": ["Both edges belong to the majority spin.", "HSE06's state is the lower of two that were found with the d or f orbitals filled differently, by 5 meV per atom.", "HSE06 with spin–orbit coupling isn't set up here for magnets. The change that the coupling makes in r²SCAN+rVV10 would leave a gap of 2.30 eV, but what it does to this partly filled shell there needn't hold in HSE06.", "The remaining notes are on the crystal's structure and ground state.", "The magnetic order is undecided, since the lowest states are too close to rank with confidence."]}, "run_times": {"this_property": ["HSE06 single point with band energies, 2 runs (14 atoms, 16 k-points, bands at 4 k-points, spin-polarised): 4.1 to 20 min each on 16 vCPUs.", "PBEsol+U single point, 3 runs (14 atoms, 9 k-points, spin-polarised): 35 s to 3.1 min each on 4 vCPUs (Intel Xeon), summing to 5.1 min.", "PBEsol+U search for the lowest filling of the orbitals (14 atoms, 9 k-points, spin-polarised, light settings): 7.2 min on 4 vCPUs (Intel Xeon).", "Together these used 7.2 vCPU-hours."]}}